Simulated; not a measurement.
{"formula": "KTlAgCl4", "space_group": "Cmcm", "property": "Bader charges", "method": {"name": "r²SCAN+rVV10, with Bader's analysis of the density", "program": "our DFT code", "known_error": "In our tests on over 100 crystals, our DFT code's and VASP's mean charges of an element differed by 0.01 e in the median, and by about 0.3 e at most, in perchlorates, where our DFT code's match a calculation with all the electrons."}, "notes": ["Sites are numbered by element in the order of the structure's list, and are given only where an element's atoms differ by 0.05 e or more.", "A Bader charge is not an oxidation state: in a salt it's usually smaller, and in an alloy it also counts how the atoms share the space.", "Our own script averages the atoms' charges, and gives any maximum of the density on a bond between two like atoms of a non-metal or metalloid to those atoms.", "Electrons between the atoms, as in an electride, count as an atom's unless the density has a maximum there.", "The values leave out spin–orbit coupling."], "values": {"mean_charges_e": {"K": 0.88, "Tl": 0.79, "Ag": 0.83, "Cl": -0.62}, "charges_of_unlike_sites_e": {"Cl1": -0.67, "Cl2": -0.7, "Cl3": -0.56}, "mean_basin_volumes_Å3": {"K": 22.3, "Tl": 31.7, "Ag": 15.2, "Cl": 30.5}}, "structure": {"cell": {"a": 6.998, "b": 15.757, "c": 7.013}, "sites": [["K", "4c", 0, 0.1115, 0.25], ["Tl", "4c", 0, 0.3947, 0.25], ["Ag", "4c", 0, 0.7513, 0.25], ["Cl", "4c", 0, 0.5844, 0.25], ["Cl", "4c", 0, 0.9174, 0.25], ["Cl", "8d", 0.25, 0.25, 0]], "relaxed_in": "r²SCAN+rVV10", "starting_structure": "a calculated one from the Alexandria database"}, "ground_state": {"method": "r²SCAN+rVV10", "program": "our DFT code", "energy_above_hull_meV_per_atom": 67, "magnetic_order": "none"}, "run_times": {"this_property": ["Our DFT code, r²SCAN+rVV10 single point with Bader charges (14 atoms, 256 k-points): 90 s on 16 vCPUs (Intel Xeon)."]}}